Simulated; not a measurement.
{"formula": "SnBi", "space_group": "C2/m", "property": "plasma frequency and Fermi velocity", "method": {"name": "r²SCAN+rVV10", "program": "The DFT code and BoltzTraP2 26.3.1", "known_error": "In our tests on 28 metals, its plasma frequencies missed the measured ones by 13% in the median and were mostly too high, most of all in the magnets Fe and FeSn, at 1.7 and 2.6 times the measured."}, "notes": ["BoltzTraP2 interpolated the bands from 6484 irreducible k-points. The sums over the Fermi surface are at 300 K, without spin–orbit coupling. The plasma frequency is Drude's, unscreened. All electrons are taken to have one mean free path λ, which isn't calculated. Correlations that make electrons heavier are left out."], "caution": "The crystal's structure or ground state is in some doubt; see the notes after the results.", "structure": {"cell": {"a": 12.649, "b": 6.127, "c": 3.229, "beta": 103.63}, "sites": [["Sn", "4i", 0.115, 0, 0.418], ["Bi", "4i", 0.3687, 0, 0.7752]], "relaxed_in": "r²SCAN+rVV10", "starting_structure": "a calculated one from the Alexandria database"}, "values": {"plasma_frequency_eV": 8.4, "rms_fermi_velocity_1e5_m_per_s": 13.4, "resistivity_times_mean_free_path_1e-16_ohm_m2": 9.79, "lowest_plasma_frequency_eV": 8.0, "highest_plasma_frequency_eV": 8.62, "resistivity_times_mean_free_path_along_best_axis_1e-16_ohm_m2": 9.0, "resistivity_times_mean_free_path_along_worst_axis_1e-16_ohm_m2": 11.2}, "ground_state": {"method": "r²SCAN+rVV10", "program": "dft", "energy_above_hull_meV_per_atom": 90, "magnetic_order": "none"}, "notes_on_the_results": {"notes": ["The plasma frequency is 8.62 eV along b, 8.57 at 4° from the normal to the ab plane and 8.00 at 4° from a, with a root mean square of 8.40. On their own k-mesh, these sums have 0.46 states per eV and atom at the Fermi level.", "The resistivity times λ is 9.00 × 10⁻¹⁶ Ω m² along b, 9.43 at 5° from the normal to the ab plane and 11.2 at 5° from a, with a harmonic mean of 9.79.", "The remaining notes are on the crystal's structure and ground state.", "The crystal's relaxation began in space group P-1 with 4 atoms in the primitive cell, and ended within 0.03 Å of the higher symmetry of space group C2/m.", "Another structure of this formula, one built by analogy in space group Fm-3m, lies 22 meV per atom below the crystal."]}, "run_times": {"this_property": ["r²SCAN+rVV10 single point with band energies, 8 runs (4 atoms, 420 k-points): from 6 s (bands at 338 k-points) to 31 s (bands at 2,367 k-points) on 16 vCPUs (Intel Xeon), summing to 2.1 min.", "BoltzTraP2, band interpolation and Boltzmann transport, 3 runs (4 atoms, 6 bands): from 12 s (338 irreducible k-points) to 29 s (2,367 irreducible k-points) on 4 vCPUs (AMD EPYC), summing to 54 s.", "BoltzTraP2, band interpolation and Boltzmann transport (4 atoms, 6 bands, 6,484 irreducible k-points): 1.7 min on 32 vCPUs (AMD EPYC).", "Together these used 93 vCPU-minutes."]}}